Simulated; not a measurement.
{"formula": "CoP3O9", "space_group": "P-1", "property": "refractive index and optical absorption", "method": {"name": "r²SCAN+U by independent particles, moved to HSE06's gap, without excitons, local fields, phonons or spin–orbit coupling", "program": "dft", "known_error": "We have no test on magnets, and in our tests on 54 other crystals with direct gaps over 1.2 eV, it missed the refractive index measured below the gap by 3% on average."}, "notes": ["In a magnet one shift for all transitions is crude, and those within an ion's own shell, which colour many such crystals, are missing.", "The onsets share the error of HSE06's gap. In our tests on 44 magnetic insulators of 3d metals, HSE06 missed the measured gap, mostly an edge of absorption, by 0.7 eV on average, and was usually too wide.", "The remaining notes are on the crystal's structure and ground state.", "In our tests on oxides, the gap in r²SCAN with a U missed measured ones by 0.5 eV on average, and was about as often too wide as too narrow.", "r²SCAN+U can choose the wrong magnetic order, or give one to a crystal that really has none."], "values": {"refractive_index_at_long_wavelengths": 1.76, "electronic_permittivity": 3.11, "refractive_index_at_589_nm": 1.86, "refractive_index_at_589_nm_by_polarisation": {"at 31° from b": 1.7, "at 30° from a": 1.75, "at 56° from c": 2.11}, "birefringence_at_long_wavelengths": 0.25, "birefringence_at_589_nm": 0.415, "abbe_number": null, "onset_of_direct_absorption_at_1_per_μm_eV": 2.73, "onset_above_band_gap_eV": 0.02, "onset_of_direct_absorption_at_10_per_μm_eV": 2.79, "direct_absorption_at_589_nm_per_μm": 0, "efficiency_of_an_ideal_solar_cell_0.5_μm_thick_by_direct_absorption_percent": 8.2}, "structure": {"cell": {"a": 6.546, "b": 6.814, "c": 7.25, "alpha": 102.47, "beta": 93.19, "gamma": 93.69}, "sites": [["Co", "2i", 0.1532, 0.0936, 0.3608], ["P", "2i", 0.145, 0.2047, 0.9471], ["P", "2i", 0.3377, 0.4419, 0.7012], ["P", "2i", 0.3371, 0.8836, 0.7021], ["O", "2i", 0.0508, 0.8559, 0.1787], ["O", "2i", 0.1226, 0.2476, 0.1539], ["O", "2i", 0.1686, 0.9171, 0.5625], ["O", "2i", 0.1788, 0.3326, 0.5457], ["O", "2i", 0.2593, 0.3943, 0.8966], ["O", "2i", 0.2879, 0.6731, 0.7487], ["O", "2i", 0.2999, 0.0306, 0.8993], ["O", "2i", 0.4467, 0.0778, 0.3362], ["O", "2i", 0.4461, 0.5903, 0.3191]], "relaxed_in": "r²SCAN+U (U = 2.3 eV on Co)", "starting_structure": "a calculated one from the Alexandria database"}, "ground_state": {"method": "r²SCAN+U", "program": "dft", "energy_above_hull_meV_per_atom": 48, "magnetic_order": "antiferromagnetic", "kind_of_order_is_decided_in_this_method": false}, "notes_on_the_results": {"notes": ["Every transition is moved up by 1.26 eV, which makes the least direct gap 2.73 eV, as in HSE06. That is also its band gap, to within 0.02 eV.", "The transition across r²SCAN+U's least direct gap is weak: its Kane energy 2|p|²/m is 0.06 eV, as a mean over polarisations. No transition at that point up to 3.0 eV higher has a mean Kane energy of 1 eV. But absorption is strong just above that gap, so the transition across the least direct gap doesn't describe the edge.", "Some polarisation reaches 1 per μm at 2.73 eV, and at 2.92 eV all of them do, a spread of 0.20 eV. The first polarisation lies at 50° from c and the last at 39° from c, 86° apart.", "Up to 10 eV, the mean ε₂, smoothed by 0.1 eV, has peaks of 2.1 at 2.9 eV, 1.8 at 3.8 eV and 1.1 at 4.6 eV.", "The mean index rises by 0.1701 from 656 to 486 nm, for an Abbe number of 5.1, which doesn't count, since the crystal absorbs at or near those wavelengths.", "Sunlight (AM1.5G) offers 3.9 mA/cm² above the band gap of 2.71 eV, of which a film 500 nm thick on a mirror, with no reflection at its front, absorbs 3.7. With only the radiative loss of a perfect absorber with that gap, a film's efficiency would be 8.2%.", "The remaining notes are on the crystal's structure and ground state.", "The crystal lies 48 meV per atom above another structure of this formula, one from the Materials Project in space group Pbcm."]}, "run_times": {"this_property": ["HSE06 single point with band energies (52 atoms, 12 k-points, bands at 6 k-points, spin-polarised): 3.0 min on 32 vCPUs (Intel Xeon).", "r²SCAN+U single point with independent-particle optics (52 atoms, 80 k-points, 333 bands, k·p interpolation between the k-points, spin-polarised): 2.8 min on 16 vCPUs (AMD EPYC).", "r²SCAN+U single point with independent-particle optics (52 atoms, 80 k-points, 1 k-point for the optics, 85 empty bands, spin-polarised): 2.3 min on 16 vCPUs (AMD EPYC).", "Together these used 2.9 vCPU-hours."]}}